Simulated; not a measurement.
{"formula": "LuBiO3", "space_group": "C2/c", "property": "surface energy and band edges", "of": {"face": "(1 1 -1)", "terminations": ["O, with BiO2 at 0.24 Å beneath it as cut", "O, with BiO at 0.34 Å beneath it as cut"]}, "method": {"name": "r²SCAN on a slab, with HSE06 for the band edges that are marked so", "program": "dft", "known_error": "In our tests on ten faces, ionisation energies were on average 0.4 eV off in HSE06 and 0.8 in r²SCAN, and up to 1.1 and 1.7 too low (MgO), and seven faces' affinities 0.3 and 0.4 eV off on average, and up to 0.9 and 1.2; the surface energy is untested."}, "notes": ["The band edges are the crystal's own, and leave out the face's states in the gap, which either side may hold.", "The cut breaks 9.6 Lu–O (2.18 to 2.29 Å) bonds per nm², for the two new faces together.", "The slab's two sides differ, so its energy and stress are their means, and any pair of numbers is in the order of the terminations.", "The slab is bare and stoichiometric. A learned potential (PET-OMat) chose its cut and starting positions, from which r²SCAN relaxed it, with its middle held. A reconstruction may have been missed.", "The remaining notes are on the crystal's structure and ground state.", "With spin–orbit coupling a gap in r²SCAN is usually too narrow, so it needn't be nearer the real one than the gap without."], "caution": "Some of these results are doubtful; see the notes after them.", "structure": {"cell": {"a": 10.25, "b": 6.096, "c": 10.459, "beta": 108.45}, "sites": [["Lu", "4c", 0.25, 0.25, 0], ["Lu", "4e", 0, 0.2497, 0.25], ["Bi", "8f", 0.1362, 0.1689, 0.6347], ["O", "8f", 0.0774, 0.1713, 0.0792], ["O", "8f", 0.1489, 0.0356, 0.8274], ["O", "8f", 0.1673, 0.4593, 0.368]], "relaxed_in": "r²SCAN", "starting_structure": "a calculated one from the Alexandria database", "slab": {"atoms": 100, "thickness_A": 24.7, "surface_cell": {"a": 5.96, "b": 10.54, "gamma": 90.0}}}, "values": {"mean_surface_energy_J_per_m2": 1.04, "ionisation_energy_eV": [6.66, 7.04], "electron_affinity_eV": [3.33, 3.71], "ionisation_energy_hse06_eV": [7.25, 7.61], "electron_affinity_hse06_eV": [3.14, 3.51], "filled_surface_states_above_valence_top_eV": 0.65, "mean_tensile_surface_stress_averaged_over_directions_N_per_m": -0.4, "outer_atoms_move_out_from_slab_middle_A": [{"O": 0.52}, {"O": 0.34}]}, "ground_state": {"method": "r²SCAN", "program": "dft", "energy_above_hull_meV_per_atom": 31, "magnetic_order": "none"}, "notes_on_the_results": {"notes": ["Relaxing moves O atoms by up to 1.5 Å, so the values are of a face that has rearranged, and may no longer end as it was cut.", "The values leave out spin–orbit coupling, which takes the crystal's gap from 3.33 to 3.02 eV, and can move both band edges.", "Another cut of this face gives 1.04 J/m², as the mean of its two sides.", "The remaining notes are on the crystal's structure and ground state.", "The crystal's relaxation began in space group Cc with 20 atoms in the primitive cell, and ended within 0.03 Å of the higher symmetry of space group C2/c.", "Without spin–orbit coupling, a wide gap in r²SCAN of an oxide of Bi is typically within about 10% of the measured edge of absorption."]}, "run_times": {"this_property": ["The learned potential PET-OMat, first guess at the structure, which DFT may not use (20 atoms): 17 s on 4 vCPUs (AMD EPYC).", "The learned potential PET-OMat, screening and relaxations of candidate slabs, 3 runs (at most 128 atoms): from 4.6 min (1 face) to 13 min (16 faces) on 16 vCPUs, summing to 25 min.", "r²SCAN relaxation in a fixed cell, 8 runs (cell with vacuum): from 45 s (60 atoms, 6 k-points, 8 steps) to 3.4 min (100 atoms, 6 k-points, 7 steps) on 16 vCPUs, summing to 16 min.", "r²SCAN single point, 17 runs: from 11 s (60 atoms, 3 k-points, cell with vacuum) to 12 min (80 atoms, 54 k-points, cell with vacuum) on 16 vCPUs, summing to 34 min.", "r²SCAN single point, 3 runs (20 atoms): from 38 s (40 k-points) to 48 s (48 k-points) on 4 vCPUs (Intel Xeon), summing to 2.1 min.", "r²SCAN single point with band energies, 3 runs (100 atoms, 8 k-points, bands at 22 k-points, cell with vacuum): 2.5 to 7.3 min each on 16 vCPUs, summing to 15 min.", "r²SCAN single point with band energies, 2 runs (20 atoms, bands at 1 k-point): 16 s (18 k-points) and 19 s (24 k-points) on 4 vCPUs (Intel Xeon).", "HSE06 single point with band energies (20 atoms, 18 k-points, bands at 4 k-points): 20 s on 16 vCPUs (AMD EPYC).", "HSE06 single point, 3 runs (60 atoms, cell with vacuum): from 75 s (3 k-points) to 5.7 min (6 k-points) on 16 vCPUs, summing to 11 min.", "Together these used 27 vCPU-hours.", "These runs were for 6 cuts of its faces together."]}}